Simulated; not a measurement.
{"formula": "CdSn0.367Si0.633P2", "space_group": "I-42d", "property": "random alloy", "of": {"alloy": "CdSn1-xSixP2", "x": 0.633}, "method": {"name": "r²SCAN+rVV10 on a special quasirandom cell of 120 atoms, at 0 K and without the entropy of mixing; the gap is HSE06's without spin–orbit coupling, self-consistent on one k-point, plus what a dense mesh adds in the end members, and with degenerate band edges averaged", "program": "The DFT code, and icet 4.0 for the arrangement", "known_error": "In our tests on 14 alloys of tetrahedral semiconductors, the gap (with spin–orbit coupling, where that was calculated) was on average 0.2 eV narrower than the measured one (mostly at low temperature); outside the nitrides the bowing was on average 0.1 eV off, and usually too small; and six alloys' interaction parameters lay on average 0.03 eV from those fitted to phase diagrams, usually above."}, "notes": ["The distances are means over each shared site's 4 nearest atoms.", "The formation energy is relative to hcp Cd, diamond Si, grey Sn and black P (measured enthalpies usually start from red P or else from white P, which lies higher)."], "structure": {"cell": {"a": 5.76, "c": 10.852}, "sites": [["Cd", "4a", 0, 0, 0], [{"Sn": 0.367, "Si": 0.633}, "4b", 0, 0, 0.5], ["P", "8d", 0.2811, 0.25, 0.125]], "relaxed_in": "r²SCAN+rVV10", "starting_structure": "one between the relaxed CdSnP2 and CdSiP2, both begun in the structure of CdSnP2, which is a calculated one from the Materials Project"}, "values": {"band_gap_eV": 2.0, "band_gap_with_spin_orbit_eV": 2.0, "gap_type": "direct", "valence_top_at": "Γ", "conduction_bottom_at": "Γ", "bowing_at_this_x_eV": 0.18, "end_members_gaps_in_this_structure_eV": {"CdSnP2": 1.2, "CdSiP2": 1.98}, "mixing_energy_meV_per_atom": 11.5, "interaction_parameter_eV_per_shared_site": 0.198, "formation_energy_eV_per_atom": -0.225, "density_g_per_cm3": 4.35, "volume_Å3_per_atom": 22.5, "volume_above_vegards_law_percent": -0.1, "mean_nearest_neighbour_distances_Å": {"Sn–P": 2.49, "Si–P": 2.26}}, "ground_state": {"method": "r²SCAN+rVV10", "program": "dft", "energy_above_hull_meV_per_atom": 12}, "notes_on_the_results": {"notes": ["Two conduction states at Γ cross in this series. One is zinc blende's s-like state, which is the lower of the two in CdSnP2. The cations' order folds the other to Γ from zinc blende's zone boundary, and it's the lower in CdSiP2, whose least gap needn't be at Γ. This cell's edge is the folded one, by an unfolding of its semilocal levels onto zinc blende, with the shift that HSE06 gives them in the end members. So its gap at Γ is direct only by folding, and probably absorbs light weakly. The bowing is taken between the end members' HSE06 gaps to that same state, which are 2.14 eV in CdSnP2 and 1.98 in CdSiP2.", "The structure is the supercell's average, in CdSnP2's symmetry, and the atoms lie up to 0.30 Å from its sites. A learned potential took the relaxation's first steps, and DFT finished it."]}, "run_times": {"this_property": ["r²SCAN+rVV10 single point, 4 runs (8 atoms): from 5 s (75 k-points) to 16 s (200 k-points) on 4 vCPUs, summing to 44 s.", "r²SCAN+rVV10 relaxation (8 atoms, 5×5×5 k-mesh, 5 steps): 8 s on 4 vCPUs (AMD EPYC 9R45).", "r²SCAN+rVV10 single point with band energies, 2 runs (8 atoms, 147 k-points): 9 s (bands at 3 k-points) and 19 s (bands at 70 k-points) on 4 vCPUs (Intel Xeon).", "r²SCAN+rVV10+SOC single point with band energies (8 atoms, 75 k-points, bands at 9 k-points): 15 s on 4 vCPUs (AMD EPYC).", "The learned potential PET-MAD, first guess at the structure, which DFT may not use (8 atoms): 10 s on 4 vCPUs (AMD EPYC).", "r²SCAN+rVV10 single point, 5 runs (8 atoms): from 8 s (75 k-points, spin-polarised) to 14 s (120 k-points) on 4 vCPUs (AMD EPYC), summing to 51 s.", "r²SCAN+rVV10 relaxation, 2 runs (8 atoms): 7 s (32 k-points, 4 steps) and 12 s (75 k-points, 6 steps) on 4 vCPUs (AMD EPYC).", "r²SCAN+rVV10 relaxation (120 atoms, 2×2×2 k-mesh, 4 steps): 2.0 min on 16 vCPUs (AMD EPYC).", "r²SCAN+rVV10 single point with band energies, 4 runs (8 atoms): from 5 s (75 k-points, bands at 3 k-points) to 9 s (75 k-points, bands at 50 k-points) on 4 vCPUs (AMD EPYC), summing to 27 s.", "r²SCAN+rVV10 single point with band energies (120 atoms, 1 k-point, bands at 1 k-point): 24 s on 16 vCPUs (AMD EPYC).", "The learned potential PET-MAD, relaxations of the shaken end members, with the choice of their supercell (120 atoms): 84 s on 4 vCPUs (Intel Xeon).", "HSE06 single point with band energies, 4 runs (8 atoms, bands at 3 k-points): from 13 s (75 k-points) to 19 s (15 k-points) on 16 vCPUs (AMD EPYC), summing to 67 s.", "icet and the learned potential PET-MAD, search for a special quasirandom structure, and its relaxation to start DFT from (120 atoms): 78 s on 4 vCPUs (AMD EPYC).", "r²SCAN+rVV10+SOC single point with band energies, 2 runs (8 atoms, 15 k-points, bands at 3 k-points): 12 to 15 s each on 4 vCPUs (AMD EPYC).", "HSE06 single point with unfolded bands (120 atoms, 1 k-point, bands at 1 k-point): 15 min on 32 vCPUs (AMD EPYC).", "HSE06 single point with unfolded bands, 2 runs (8 atoms, 15 k-points, bands at 2 k-points): 91 s to 3.2 min each on 16 vCPUs (Intel Xeon).", "r²SCAN+rVV10 single point with unfolded bands, 3 runs (bands at 2 k-points): from 12 s (8 atoms, 15 k-points) to 4.6 min (120 atoms, 1 k-point) on 16 vCPUs (Intel Xeon), summing to 5.0 min.", "Together these used 12 vCPU-hours.", "Of these, the runs added for a random alloy's supercell (methods run: r²SCAN+rVV10, a learned potential, HSE06, r²SCAN+rVV10+SOC) used 12 vCPU-hours.", "A calculation may also rest on runs that weren't added for it.", "Its runs, timed or not, include those on its pure end members."]}}